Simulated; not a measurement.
{"formula": "ZnBeSi2O6", "space_group": "Ibam", "property": "relaxed structure and formation energy", "method": {"name": "r²SCAN", "program": "dft", "known_error": "On oxides and halides in our tests, it missed measured formation enthalpies by 0.07 eV per atom and volumes by 1% on average. Its competing phases and elements may have used any of our builds. Put on one zero, their energies agreed within 0.13 meV per atom in nine of ten, but about one magnetic run in fifty ended in another state."}, "notes": ["A learned potential took the relaxation's first steps, and DFT finished it. No distortion of lower symmetry was looked for, except any that an order of spins or orbitals brings, so the crystal may be unstable against one.", "The hull is built from a list of measured and predicted phases of these elements, in the same method. Most of those were relaxed by a learned potential and then loosely by DFT, which in a few left the potential's cell as it was.", "A label such as O1 counts that element's sites, in the structure's order.", "The formation energy is relative to hcp Zn, hcp Be, diamond Si and O₂ molecules.", "Our list of phases has no other structure of this formula, so none was compared.", "The gap in r²SCAN is typically 20 to 30% too narrow, by our tests."], "values": {"formation_energy_eV_per_atom": -2.731, "energy_above_hull_meV_per_atom": 22, "cohesive_energy_eV_per_atom": 5.9, "band_gap_eV": 4.67, "gap_is_direct": false, "least_direct_gap_eV": 5.13, "density_g_per_cm3": 3.08, "volume_Å3_per_atom": 12.21, "magnetic_order": "none", "dimensions_of_bonding": 3, "is_polar": false, "nearest_neighbours_Å": {"Si–O": 1.62, "Be–O": 1.63, "Zn–O": 1.96}, "neighbours": {"Zn": "4 O at 1.96 Å [ZnO₄, with angles of 78, 126 and 128°]", "Be": "4 O at 1.63 Å [BeO₄ tetrahedron, angles 99 to 116°]", "Si": "4 O at 1.62 Å [SiO₄ tetrahedron]", "O1": "2 Si at 1.62 Å (153° apart)", "O2": "1 Si at 1.62 Å, 1 Be at 1.63 Å and 1 Zn at 1.96 Å"}, "shortest_distances_of_other_pairs_Å": {"Zn–Be": 2.58, "Be–Si": 3.08, "Si–Si": 3.15, "Zn–Si": 3.15}, "lowest_mixture_of_other_formulas": [{"formula": "Be2SiO4", "space_group": "R-3", "share_of_atoms": 0.35, "formation_energy_eV_per_atom": -3.012, "structure_is_from": "the Materials Project"}, {"formula": "Zn2SiO4", "space_group": "R-3", "share_of_atoms": 0.35, "formation_energy_eV_per_atom": -2.263, "structure_is_from": "the Materials Project"}, {"formula": "SiO2", "space_group": "P3_221", "share_of_atoms": 0.3, "formation_energy_eV_per_atom": -3.021, "structure_is_from": "the Materials Project"}], "energy_above_that_mixture_meV_per_atom": 22}, "structure": {"cell": {"a": 5.156, "b": 10.642, "c": 8.902}, "sites": [["Zn", "4a", 0, 0, 0.25], ["Be", "4b", 0.5, 0, 0.25], ["Si", "8j", 0.2329, 0.3349, 0], ["O", "8j", 0.0262, 0.2209, 0], ["O", "16k", 0.2058, 0.4189, 0.1504]], "relaxed_in": "r²SCAN", "before_relaxation": {"source": "a calculated one from the Alexandria database", "space_group": "Ibam", "cell": {"a": 5.239, "b": 10.803, "c": 8.986}, "sites": [["Zn", "4a", 0, 0, 0.25], ["Be", "4b", 0.5, 0, 0.25], ["Si", "8j", 0.2237, 0.3354, 0], ["O", "8j", 0.0072, 0.2276, 0], ["O", "16k", 0.2047, 0.4198, 0.1504]]}}, "notes_on_the_results": {"notes": ["Through its 4 O, Zn shares edges with 2 Be, and corners with 4 Si. Through its 4 O, Be shares edges with 2 Zn, and corners with 4 Si. Through its 4 O, Si shares corners with 2 Zn, 2 Be and 2 Si (Si–O–Si 153°).", "No moments survive from a start with parallel spins.", "The band gap is indirect, from a point near k = (0.53, 0, 0) to Γ. The least direct gap lies at Γ. Here k is in the reciprocal axes of the conventional cell."]}, "run_times": {"relaxation_and_ground_state": ["The learned potential PET-MAD, first guess at the structure, which DFT may not use (20 atoms): 22 s on 4 vCPUs (AMD EPYC).", "r²SCAN single point, 2 runs (20 atoms): 19 s (192 k-points) and 22 s (45 k-points, spin-polarised) on 4 vCPUs (Intel Xeon).", "r²SCAN relaxation (20 atoms, 45 k-points, 5 steps): 9 s on 16 vCPUs (Intel Xeon).", "r²SCAN single point with band energies (20 atoms, 45 k-points, bands at 51 k-points): 9 s on 16 vCPUs (Intel Xeon).", "r²SCAN single point with band energies (20 atoms, 45 k-points, bands at 10 k-points): 9 s on 4 vCPUs (Intel Xeon).", "Together these used 9.6 vCPU-minutes."]}}